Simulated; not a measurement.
{"formula": "ZnF2", "space_group": "Pbcn", "property": "infrared spectrum", "method": {"name": "r²SCAN, from the harmonic vibrations at Γ and the Born charges", "program": "dft", "known_error": "In our tests of r²SCAN on 200 measured infrared and Raman lines of 41 crystals, half of the frequencies were within 1.6% and nine in ten within 7%, soft ones worst, but no intensity was compared with a measurement."}, "notes": ["By symmetry, the optical modes are 4Ag + 5B1g + 4B2g + 5B3g, seen in Raman spectra alone; 4B1u + 3B2u + 4B3u, seen in infrared spectra alone; and 4Au, seen in neither.", "Only a few kinds of bond are examined in naming a mode's motion, so it may also stretch others.", "The lines are at their harmonic, transverse frequencies. Stability away from Γ wasn't calculated. Intensities are areas, averaged over directions and for a mole of the formula as it's written. A relative one has the largest as 100, and is null where symmetry forbids the line. Brackets give the direction of the field that is absorbed. Only the main shares of the kinetic energy are given.", "The remaining notes are on the crystal's structure and ground state.", "The gap of a halide in r²SCAN is typically 25 to 35% too narrow, by our tests."], "caution": "Some of these results are doubtful; see the notes after them.", "values": {"infrared_active_lines": 11, "strongest_line_cm-1": 341, "its_intensity_km_per_mol": 153, "total_intensity_km_per_mol": 676, "highest_polar_longitudinal_frequency_cm-1": 507, "lines": [{"frequency_cm-1": 115, "symmetry": "Ag", "relative_intensity": null, "raman_active": true, "kinetic_energy": "Zn 83%, F 17%"}, {"frequency_cm-1": 120, "symmetry": "B1u (∥ c)", "relative_intensity": 11, "raman_active": false, "kinetic_energy": "F 85%"}, {"frequency_cm-1": 121, "symmetry": "B3g", "relative_intensity": null, "raman_active": true, "kinetic_energy": "F 56%, Zn 44%"}, {"frequency_cm-1": 133, "symmetry": "B3g", "relative_intensity": null, "raman_active": true, "kinetic_energy": "Zn 55%, F 45%"}, {"frequency_cm-1": 141, "symmetry": "B1g", "relative_intensity": null, "raman_active": true, "kinetic_energy": "Zn 91%"}, {"frequency_cm-1": 150, "symmetry": "B3u (∥ a)", "relative_intensity": 34, "raman_active": false, "kinetic_energy": "F 72%, Zn 28%"}, {"frequency_cm-1": 167, "symmetry": "B3u (∥ a)", "relative_intensity": 9, "raman_active": false, "kinetic_energy": "Zn 79%, F 21%"}, {"frequency_cm-1": 167, "symmetry": "B1g", "relative_intensity": null, "raman_active": true, "kinetic_energy": "Zn 87%"}, {"frequency_cm-1": 191, "symmetry": "Au", "relative_intensity": null, "raman_active": false, "kinetic_energy": "Zn 61%, F 39%"}, {"frequency_cm-1": 192, "symmetry": "B2u (∥ b)", "relative_intensity": 56, "raman_active": false, "kinetic_energy": "F 78%, Zn 22%"}, {"frequency_cm-1": 194, "symmetry": "Ag", "relative_intensity": null, "raman_active": true, "kinetic_energy": "F 93%"}, {"frequency_cm-1": 206, "symmetry": "B1g", "relative_intensity": null, "raman_active": true, "kinetic_energy": "F 100%"}, {"frequency_cm-1": 208, "symmetry": "Au", "relative_intensity": null, "raman_active": false, "kinetic_energy": "F 69%, Zn 31%"}, {"frequency_cm-1": 215, "symmetry": "B2g", "relative_intensity": null, "raman_active": true, "kinetic_energy": "Zn 63%, F 37%"}, {"frequency_cm-1": 228, "symmetry": "B1u (∥ c)", "relative_intensity": 39, "raman_active": false, "kinetic_energy": "F 82%, Zn 18%", "motion": "stretches Zn–F"}, {"frequency_cm-1": 239, "symmetry": "Ag", "relative_intensity": null, "raman_active": true, "kinetic_energy": "F 98%", "motion": "stretches Zn–F"}, {"frequency_cm-1": 266, "symmetry": "B1u (∥ c)", "relative_intensity": 0, "raman_active": false, "kinetic_energy": "Zn 84%, F 16%"}, {"frequency_cm-1": 271, "symmetry": "B2g", "relative_intensity": null, "raman_active": true, "kinetic_energy": "F 80%, Zn 20%"}, {"frequency_cm-1": 279, "symmetry": "B3g", "relative_intensity": null, "raman_active": true, "kinetic_energy": "F 97%", "motion": "stretches Zn–F"}, {"frequency_cm-1": 288, "symmetry": "B3g", "relative_intensity": null, "raman_active": true, "kinetic_energy": "Zn 91%"}, {"frequency_cm-1": 307, "symmetry": "B2g", "relative_intensity": null, "raman_active": true, "kinetic_energy": "F 85%"}, {"frequency_cm-1": 316, "symmetry": "B1g", "relative_intensity": null, "raman_active": true, "kinetic_energy": "F 86%", "motion": "stretches Zn–F"}, {"frequency_cm-1": 324, "symmetry": "B3u (∥ a)", "relative_intensity": 27, "raman_active": false, "kinetic_energy": "F 83%, Zn 17%", "motion": "stretches Zn–F"}, {"frequency_cm-1": 334, "symmetry": "B2u (∥ b)", "relative_intensity": 83, "raman_active": false, "kinetic_energy": "F 86%", "motion": "stretches Zn–F"}, {"frequency_cm-1": 337, "symmetry": "Au", "relative_intensity": null, "raman_active": false, "kinetic_energy": "F 93%", "motion": "stretches Zn–F"}, {"frequency_cm-1": 341, "symmetry": "B1u (∥ c)", "relative_intensity": 100, "raman_active": false, "kinetic_energy": "F 80%, Zn 20%", "motion": "stretches Zn–F"}, {"frequency_cm-1": 388, "symmetry": "B3u (∥ a)", "relative_intensity": 75, "raman_active": false, "kinetic_energy": "F 87%", "motion": "stretches Zn–F"}, {"frequency_cm-1": 416, "symmetry": "B3g", "relative_intensity": null, "raman_active": true, "kinetic_energy": "F 92%", "motion": "stretches Zn–F"}, {"frequency_cm-1": 423, "symmetry": "Ag", "relative_intensity": null, "raman_active": true, "kinetic_energy": "F 92%", "motion": "stretches Zn–F"}, {"frequency_cm-1": 424, "symmetry": "Au", "relative_intensity": null, "raman_active": false, "kinetic_energy": "F 99%", "motion": "stretches Zn–F"}, {"frequency_cm-1": 441, "symmetry": "B2u (∥ b)", "relative_intensity": 7, "raman_active": false, "kinetic_energy": "F 100%", "motion": "stretches Zn–F"}, {"frequency_cm-1": 458, "symmetry": "B1g", "relative_intensity": null, "raman_active": true, "kinetic_energy": "F 92%", "motion": "stretches Zn–F"}, {"frequency_cm-1": 512, "symmetry": "B2g", "relative_intensity": null, "raman_active": true, "kinetic_energy": "F 98%", "motion": "stretches Zn–F"}]}, "structure": {"cell": {"a": 4.675, "b": 5.659, "c": 5.138}, "sites": [["Zn", "4c", 0, 0.162, 0.25], ["F", "8d", 0.2315, 0.1121, 0.5804]], "relaxed_in": "r²SCAN", "starting_structure": "a calculated one from the Materials Project"}, "ground_state": {"method": "r²SCAN", "program": "dft", "energy_above_hull_meV_per_atom": 0, "magnetic_order": "none"}, "notes_on_the_results": {"notes": ["The second strongest line, at 334 cm⁻¹, is 83% as strong as the strongest, so a small error could make them change places.", "The Born charges, as means over directions and each element's atoms, are 2.30 for Zn and −1.15 for F. A line's dipole needn't follow from the mean Born charges, since their principal values run from −1.53 to −0.73 for F."]}, "run_times": {"this_property": ["r²SCAN DFPT Γ-point phonons, permittivity and Born charges with their ground state (12 atoms, 72 k-points, further k-points of its own for the field's response): 21 s on 16 vCPUs (AMD EPYC)."]}}